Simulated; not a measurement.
{"formula": "MgV2O2F6", "space_group": "P1", "property": "refractive index and optical absorption", "method": {"name": "r²SCAN+U by independent particles, moved to HSE06's gap, without excitons, local fields, phonons or spin–orbit coupling", "program": "dft", "known_error": "We have no test on magnets, and in our tests on 54 other crystals with direct gaps over 1.2 eV, it missed the refractive index measured below the gap by 3% on average."}, "notes": ["The onsets share the error of HSE06's gap. In our tests on seven magnetic oxides of Ti or V, HSE06's gap was 0.9 to 2.2 eV wider than the measured one.", "Coordinates of k are in the reciprocal axes of the conventional cell.", "The remaining notes are on the crystal's structure and ground state.", "In our tests on five chlorides and bromides, the gap in r²SCAN with a U was up to 1.5 eV too narrow. We have tested no fluoride, whose gap may be several eV too narrow.", "r²SCAN+U can choose the wrong magnetic order, or give one to a crystal that really has none.", "A U can give moments to a compound with one d electron that really has none, as it does the metal SrVO₃, and VO₂, whose ions really pair."], "caution": "Some of these results are doubtful; see the notes after them.", "values": {"refractive_index_at_long_wavelengths": 1.71, "electronic_permittivity": 2.93, "refractive_index_at_589_nm": 1.77, "refractive_index_at_589_nm_by_polarisation": {"nearly perpendicular to the ab plane": 1.55, "at 12° from b": 1.8, "at 15° from a": 1.94}, "birefringence_at_long_wavelengths": 0.319, "birefringence_at_589_nm": 0.395, "abbe_number": 14, "onset_of_direct_absorption_at_1_per_μm_eV": 2.98, "onset_above_band_gap_eV": 0.24, "onset_of_direct_absorption_at_10_per_μm_eV": 3.63, "direct_absorption_at_589_nm_per_μm": 0, "efficiency_of_an_ideal_solar_cell_0.5_μm_thick_by_direct_absorption_percent": 3.5}, "structure": {"cell": {"a": 5.209, "b": 5.329, "c": 5.935, "alpha": 64.81, "beta": 88.24, "gamma": 87.64}, "sites": [["Mg", "1a", 0, 0, 0], ["V", "1a", 0.3053, 0.0423, 0.4454], ["V", "1a", 0.7889, 0.498, 0.435], ["O", "1a", 0.5473, 0.2232, 0.4561], ["O", "1a", 1.043, 0.3281, 0.3895], ["F", "1a", -0.0245, 0.8328, 0.3881], ["F", "1a", 0.1847, 0.8766, 0.7798], ["F", "1a", 0.3009, 0.1269, 0.1005], ["F", "1a", 0.4818, 0.6966, 0.5032], ["F", "1a", 0.7285, 0.731, 0.0929], ["F", "1a", 0.8267, 0.3346, 0.7902]], "relaxed_in": "r²SCAN+U (U = 1 eV on V)", "starting_structure": "a calculated one from the Materials Project"}, "ground_state": {"method": "r²SCAN+U", "program": "dft", "energy_above_hull_meV_per_atom": 73, "magnetic_order": "ferromagnetic", "kind_of_order_is_decided_in_this_method": false}, "notes_on_the_results": {"notes": ["Every transition is moved up by 1.63 eV, which makes the least direct gap 2.80 eV, as in HSE06. The band gap in HSE06 is 2.74 eV, and without phonons nothing is absorbed between the two.", "The transition across r²SCAN+U's least direct gap, at a point near k = (0.02, −0.21, 0.3), is forbidden or nearly so: its Kane energy 2|p|²/m is under 0.01 eV. The first transition at that point whose mean Kane energy is 1 eV or more lies 1.85 eV higher.", "Some polarisation reaches 1 per μm at 2.94 eV, but from 3.30 to 3.48 eV none does, and only at 6.06 eV do they all. The first polarisation lies at 11° from a and the last nearly perpendicular to the ab plane, 85° apart. In between, the strongest absorption falls back to 0.81 per μm, at 3.43 eV.", "Up to 10 eV, the mean ε₂, smoothed by 0.1 eV, has 6 peaks, of which the lowest in energy and the most prominent are 2.4 at 3.7 eV, 2.4 at 4.3 eV, 1.3 at 4.8 eV and 2.8 at 6.9 eV.", "Sunlight (AM1.5G) offers 3.6 mA/cm² above the band gap of 2.74 eV, of which a film 500 nm thick on a mirror, with no reflection at its front, absorbs 1.6 by direct transitions. With only the radiative loss of a perfect absorber with that gap, a film's efficiency would be 3.5%. That is as uncertain as the absorption near the edge.", "The shift exceeds the gap that it corrects, so the strength of the absorption near the edge is uncertain. Where that absorption is strong, the index is uncertain too, even at long wavelengths. In a magnet one shift for all transitions is crude, and those within an ion's own shell, which colour many such crystals, are missing.", "A weaker band lies below the main absorption, and the onset at 1 per μm may be either's.", "The remaining notes are on the crystal's structure and ground state.", "The crystal's relaxation moved far from the starting structure.", "Another structure of this formula, one from the Materials Project in space group P1 too but with its atoms arranged differently, lies 11 meV per atom below the crystal.", "The magnetic order is undecided, since the lowest states are too close to rank with confidence."]}, "run_times": {"this_property": ["HSE06 single point with band energies (11 atoms, 48 k-points, bands at 8 k-points, spin-polarised): 50 s on 16 vCPUs (AMD EPYC).", "r²SCAN+U single point with independent-particle optics (11 atoms, 288 k-points, 89 bands, k·p interpolation between the k-points, spin-polarised): 80 s on 16 vCPUs (AMD EPYC).", "r²SCAN+U single point with independent-particle optics (11 atoms, 288 k-points, 1 k-point for the optics, 25 empty bands, spin-polarised): 55 s on 16 vCPUs (AMD EPYC).", "Together these used 49 vCPU-minutes."]}}